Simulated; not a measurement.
{"formula": "Ti4Ge2CN", "space_group": "P-3m1", "property": "relaxed structure and formation energy", "method": {"name": "r²SCAN", "program": "dft", "known_error": "On alloys and other crystals with few anions or none in our tests, it missed measured formation enthalpies by 0.05 eV per atom and volumes by 1.5% on average. Its competing phases and elements may have used any of our builds. Put on one zero, their energies agreed within 0.13 meV per atom in nine of ten, but about one magnetic run in fifty ended in another state."}, "notes": ["A learned potential took the relaxation's first steps, and DFT finished it. No distortion of lower symmetry was looked for, except any that an order of spins or orbitals brings, so the crystal may be unstable against one.", "The hull is built from a list of measured and predicted phases of these elements, in the same method. Most of those were relaxed by a learned potential and then loosely by DFT, which in a few left the potential's cell as it was.", "In our tests the cohesive energies of 22 transition metals missed by 0.4 eV per atom on average, and a compound carries its elements' errors in proportion.", "The states at the Fermi level are averaged over about 0.1 eV.", "A label such as Ti1 counts that element's sites, in the structure's order.", "Our list of phases has no other structure of this formula, so none was compared."], "values": {"formation_energy_eV_per_atom": -1.092, "energy_above_hull_meV_per_atom": 14, "cohesive_energy_eV_per_atom": 5.95, "band_gap_eV": 0.0, "states_at_fermi_level_per_eV_per_atom": 0.4, "unenhanced_sommerfeld_coefficient_mJ_per_K2_per_mol_of_atoms": 0.95, "density_g_per_cm3": 5.79, "volume_Å3_per_atom": 13.01, "magnetic_order": "none", "dimensions_of_bonding": 3, "is_polar": false, "nearest_neighbours_Å": {"Ti–N": 2.1, "Ti–C": 2.11, "Ti–Ge": 2.71}, "neighbours": {"Ti1": "3 C at 2.11 Å, 3 Ge at 2.72 Å and 9 Ti (3 at 2.92 and 6 at 3.06 Å)", "Ti2": "3 N at 2.10 Å, 3 Ge at 2.71 Å and 9 Ti (3 at 2.88 and 6 at 3.06 Å)", "Ge": "6 Ti (3 at 2.71 and 3 at 2.72 Å) and 6 Ge at 3.06 Å [anticuboctahedron]", "C": "6 Ti at 2.11 Å [CTi₆ octahedron]", "N": "6 Ti at 2.10 Å [NTi₆ octahedron, angles 87 to 93°]"}, "lowest_mixture_of_other_formulas": [{"formula": "Ti5Ge3N", "space_group": "P6_3/mcm", "share_of_atoms": 0.399, "formation_energy_eV_per_atom": -1.053, "structure_is_by_analogy": true}, {"formula": "Ti5Ge2C3", "space_group": "R-3m", "share_of_atoms": 0.363, "formation_energy_eV_per_atom": -0.928, "structure_is_from": "our own calculations"}, {"formula": "Ti6CN5", "space_group": "C2/m", "share_of_atoms": 0.194, "formation_energy_eV_per_atom": -1.805, "structure_is_from": "Alexandria"}, {"formula": "Ge", "share_of_atoms": 0.044}], "energy_above_that_mixture_meV_per_atom": 14}, "structure": {"cell": {"a": 3.056, "c": 12.865}, "sites": [["Ti", "2d", "1/3", "2/3", 0.0904], ["Ti", "2d", "1/3", "2/3", 0.4113], ["Ge", "2d", "1/3", "2/3", 0.7486], ["C", "1a", 0, 0, 0], ["N", "1b", 0, 0, 0.5]], "relaxed_in": "r²SCAN", "before_relaxation": {"source": "a calculated one from the Open Quantum Materials Database", "space_group": "P-3m1", "cell": {"a": 3.057, "c": 12.94}, "sites": [["Ti", "2d", "1/3", "2/3", 0.0902], ["Ti", "2d", "1/3", "2/3", 0.4112], ["Ge", "2d", "1/3", "2/3", 0.7491], ["C", "1a", 0, 0, 0], ["N", "1b", 0, 0, 0.5]]}}, "notes_on_the_results": {"notes": ["Through its 3 C, Ti1 shares edges with 3 Ti, and corners with 9 Ti (Ti–C–Ti 93 to 180°). Through its 3 N, Ti2 shares edges with 3 Ti, and corners with 9 Ti (Ti–N–Ti 93 to 180°). That count leaves out Ge.", "The formation energy is relative to ω-Ti (lower in r²SCAN than its usual form), diamond Ge, graphite and N₂ molecules.", "No lower state came from starting with parallel or opposed spins."]}, "run_times": {"relaxation_and_ground_state": ["The learned potential PET-MAD, first guess at the structure, which DFT may not use (8 atoms): 13 s on 4 vCPUs (AMD EPYC).", "r²SCAN single point, 9 runs (8 atoms): from 6 s (432 k-points, light settings) to 19 s (432 k-points, spin-polarised, light settings) on 4 vCPUs (AMD EPYC), summing to 1.7 min.", "r²SCAN single point, 3 runs (16 atoms, spin-polarised, light settings): from 9 s (225 k-points) to 21 s (288 k-points) on 16 vCPUs (AMD EPYC), summing to 47 s.", "r²SCAN relaxation, 2 runs (8 atoms, 5 steps): 6 s (432 k-points) and 12 s (972 k-points) on 16 vCPUs (AMD EPYC).", "r²SCAN single point with band energies (8 atoms, 441 k-points, bands at 244 k-points): 8 s on 16 vCPUs (AMD EPYC).", "Together these used 27 vCPU-minutes."]}}